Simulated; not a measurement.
{"formula": "Cu2HfSeS2", "space_group": "C2/m", "property": "elastic stiffness", "method": {"name": "r²SCAN, from the stresses under strains of about 1% with the atoms relaxed, at 0 K", "program": "dft", "known_error": "In our tests of r²SCAN on semiconductors and insulators without moments, the bulk modulus was typically 6% from the measured one (167 crystals), and the shear modulus 4%, mostly too high (57)."}, "notes": ["The constants are the independent ones, in Voigt's notation, with x along a and y in the plane of a and b.", "The first three moduli are a polycrystal's, as Hill's means of Reuss's and Voigt's bounds, and they give the sound speeds and the Debye temperature. The hydrostatic bulk modulus is a single crystal's, in the limit of zero pressure. The minimum conductivity is Cahill's estimate of what vibrations alone would carry in the same solid fully disordered, at high temperature, and isn't the crystal's.", "An elastically stable crystal can still have unstable vibrations.", "The values leave out spin–orbit coupling.", "The remaining notes are on the crystal's structure and ground state.", "r²SCAN puts Cu's and Ag's filled d levels too high, so such a compound's gap is typically 0.6 to 1.1 eV too narrow, and can close."], "values": {"bulk_modulus_GPa": 52.9, "shear_modulus_GPa": 23.8, "young_modulus_GPa": 62.0, "poisson_ratio": 0.3, "elastically_stable": true, "elastic_constants_GPa": {"C11": 117, "C12": 40.7, "C13": 37.4, "C22": 126, "C23": 36.6, "C33": 66.0, "C44": 15.2, "C55": 25.5, "C66": 23.0, "C15": 21.2, "C25": 10.9, "C35": 13.3, "C46": 1.7}, "density_g_per_cm3": 6.25, "hydrostatic_bulk_modulus_GPa": 46.0, "bulk_modulus_bounds_GPa": [46.0, 59.9], "shear_modulus_bounds_GPa": [21.8, 25.7], "universal_anisotropy_index": 1.2, "bulk_over_shear_modulus": 2.23, "young_moduli_along_x_y_z_GPa": [84.7, 102, 47.5], "linear_compressibilities_along_x_y_z_per_TPa": [5.59, 3.58, 12.6], "longitudinal_sound_speed_km_per_s": 3.68, "transverse_sound_speed_km_per_s": 1.95, "mean_sound_speed_km_per_s": 2.18, "debye_temperature_K": 240, "minimum_lattice_thermal_conductivity_W_per_m_K": 0.58}, "structure": {"cell": {"a": 18.718, "b": 3.78, "c": 6.798, "beta": 97.67}, "sites": [["Cu", "4i", 0.0428, 0, 0.1708], ["Cu", "4i", 0.294, 0, 0.5576], ["Hf", "4i", 0.3556, 0, 0.9584], ["Se", "4i", 0.2466, 0, 0.215], ["S", "4i", 0.0828, 0, 0.8499], ["S", "4i", 0.4147, 0, 0.6624]], "relaxed_in": "r²SCAN", "starting_structure": "a calculated one from the Open Quantum Materials Database"}, "ground_state": {"method": "r²SCAN", "program": "dft", "energy_above_hull_meV_per_atom": 18, "magnetic_order": "none"}, "run_times": {"this_property": ["r²SCAN relaxation in a fixed cell for the elastic constants, 9 runs (12 atoms, 240 k-points): from 23 s (4 steps) to 63 s (5 steps) on 16 vCPUs (AMD EPYC), summing to 6.3 min.", "r²SCAN single point for the elastic constants (12 atoms, 240 k-points): 11 s on 16 vCPUs (AMD EPYC).", "Together these used 1.7 vCPU-hours."]}}